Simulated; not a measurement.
{"formula": "Ca3Sn2O7", "space_group": "Cmc2_1", "property": "Bader charges", "method": {"name": "r²SCAN, with Bader's analysis of the density", "program": "our DFT code", "known_error": "In our tests on over 100 crystals, our DFT code's and VASP's mean charges of an element differed by 0.01 e in the median, and by about 0.3 e at most, in perchlorates, where our DFT code's match a calculation with all the electrons."}, "notes": ["A Bader charge is not an oxidation state: in a salt it's usually smaller, and in an alloy it also counts how the atoms share the space.", "Our own script averages the atoms' charges, and gives any maximum of the density on a bond between two like atoms of a non-metal or metalloid to those atoms.", "The values leave out spin–orbit coupling.", "The remaining notes are on the crystal's structure and ground state.", "The gap in r²SCAN is typically 20 to 30% too narrow, by our tests."], "caution": "The crystal's structure or ground state is in some doubt; see the notes after the results.", "structure": {"cell": {"a": 19.661, "b": 5.561, "c": 5.72}, "sites": [["Ca", "4a", 0, 0.2362, 0], ["Ca", "8b", 0.1916, 0.2416, 0.1119], ["Sn", "8b", 0.1003, 0.2512, 0.555], ["O", "4a", 0, 0.3542, 0.5934], ["O", "8b", 0.0783, 0.0521, 0.255], ["O", "8b", 0.1212, 0.4483, 0.8524], ["O", "8b", 0.2003, 0.16, 0.5185]], "relaxed_in": "r²SCAN", "starting_structure": "a calculated one from the Materials Project"}, "values": {"mean_charges_e": {"Ca": 1.59, "Sn": 2.55, "O": -1.41}, "mean_basin_volumes_Å3": {"Ca": 12.0, "Sn": 9.8, "O": 14.4}}, "ground_state": {"method": "r²SCAN", "program": "our DFT code", "energy_above_hull_meV_per_atom": 25, "magnetic_order": "none"}, "notes_on_the_results": {"notes": ["The remaining notes are on the crystal's structure and ground state.", "Learned potentials relaxed some other structures of this formula and put them higher, and DFT didn't calculate them, so one may still be lower."]}, "run_times": {"this_property": ["Our DFT code, r²SCAN single point with Bader charges (24 atoms, 160 k-points): 14 s on 16 vCPUs (AMD EPYC)."]}}